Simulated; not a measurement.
{"formula": "C8H12S2", "space_group": "Cmce", "property": "relaxed structure and formation energy", "method": {"name": "r²SCAN+rVV10", "program": "dft", "known_error": "On molecular and organic crystals with hydrogen in our tests, none with a Hubbard U, it put 14 formation energies 0.1 eV per atom below their measured enthalpies, and made volumes 5% too small, on average. Its competing phases and elements may have used any of our builds. Put on one zero, their energies agreed within 0.13 meV per atom in nine of ten, but about one magnetic run in fifty ended in another state."}, "notes": ["The hull is built from a list of measured and predicted phases of these elements, in the same method. Most of those were relaxed by a learned potential and then loosely by DFT, which in a few left the potential's cell as it was.", "The formation energy leaves out zero-point energy, which matters with so much hydrogen.", "The cohesive energy is relative to free atoms, and not to free molecules.", "An organic compound can lie far above the hull and still keep, since its bonds change only over high barriers.", "The groups are judged by their atoms' distances, and leave out bonds to metals.", "A label such as C1 counts that element's sites, in the structure's order.", "The formation energy is relative to graphite, H₂ molecules and orthorhombic S₈.", "Our list of phases has no other structure of this formula, so none was compared.", "In a crystal of molecules, the gap in r²SCAN+rVV10 was typically 35 to 45% narrower than by G₀W₀ in our tests."], "structure": {"cell": {"a": 13.406, "b": 7.301, "c": 8.111}, "sites": [["C", "16g", 0.0499, 0.2437, 0.0525], ["C", "16g", 0.117, 0.114, 0.1398], ["H", "16g", 0.0769, 0.0107, 0.211], ["H", "16g", 0.0882, 0.1514, 0.4818], ["H", "16g", 0.1663, 0.1889, 0.2238], ["S", "8d", 0.2036, 0, 0]], "relaxed_in": "r²SCAN+rVV10", "before_relaxation": {"source": "a measured one from the Crystallography Open Database", "space_group": "Cmce", "cell": {"a": 13.571, "b": 7.533, "c": 8.43}, "sites": [["C", "16g", 0.0491, 0.238, 0.0538], ["C", "16g", 0.1152, 0.11, 0.135], ["H", "16g", 0.0754, 0.021, 0.1881], ["H", "16g", 0.0796, 0.1719, 0.4966], ["H", "16g", 0.1528, 0.1724, 0.2154], ["S", "8d", 0.1999, 0, 0]]}}, "values": {"formation_energy_eV_per_atom": -0.032, "energy_above_hull_meV_per_atom": 143, "cohesive_energy_eV_per_atom": 4.39, "band_gap_eV": 3.35, "gap_is_direct": true, "least_direct_gap_eV": 3.35, "density_g_per_cm3": 1.44, "volume_Å3_per_atom": 9.02, "magnetic_order": "none", "covalent_groups_of_non_metals_per_formula_unit": {"C8H12S2": 1}, "dimensions_of_bonding": 0, "is_polar": false, "nearest_neighbours_Å": {"C–H": 1.09, "C–S": 1.82}, "neighbours": {"C1": "1 H at 1.09 Å and 2 C at 1.34 and 1.49 Å (C–C–C 127°)", "C2": "2 H at 1.09 and 1.10 Å (108° apart), 1 C at 1.49 Å and 1 S at 1.82 Å (C–C–S 112°)", "H1": "1 C at 1.09 Å", "H2": "1 C at 1.09 Å", "H3": "1 C at 1.10 Å", "S": "2 C at 1.82 Å (101° apart)"}, "lowest_mixture_of_other_formulas": [{"formula": "CH4", "space_group": "I-43m", "share_of_atoms": 0.682, "formation_energy_eV_per_atom": -0.258, "structure_is_from": "the Materials Project"}, {"formula": "C", "share_of_atoms": 0.227}, {"formula": "S", "share_of_atoms": 0.091}], "energy_above_that_mixture_meV_per_atom": 143}, "measured": ["Measured at an unlisted temperature: a = 13.571 Å, b = 7.533 Å and c = 8.430 Å (Baughman et al., Acta Crystallographica E, 2014; COD 2240146). The relaxed volume is 7.9% smaller. In the measured cell, the relaxed fractional coordinates put every atom but H within 0.06 Å of its measured place, and every H within 0.24 Å. A measured place of H is often rough, above all where it was found with X-rays, which hardly see H and put it too near the atom that it is bonded to.", "Measured: volume 9.79 Å³/atom (293 K, diffraction)."], "notes_on_the_results": {"notes": ["DFT reaches this structure both by itself and after a learned potential has taken the relaxation's first steps. No distortion of lower symmetry was looked for, except any that an order of spins or orbitals brings, so the crystal may be unstable against one.", "Its volume ends 8% smaller than in the measured structure from which it began. The calculation leaves out thermal and zero-point expansion.", "The strongest bonds, judged by their lengths, form separate C₈H₁₂S₂ groups, and the shortest contact between those is H–H at 2.23 Å. Between atoms other than H it is C–C at 3.62 Å.", "No moments survive from a start with parallel spins.", "The band gap is direct, at Γ."]}, "run_times": {"relaxation_and_ground_state": ["The learned potential PET-MAD, first guess at the structure, which DFT may not use (44 atoms): 23 s on 4 vCPUs (AMD EPYC).", "r²SCAN+rVV10 single point, 2 runs (44 atoms, 3×3×3 k-mesh, spin-polarised): 7 to 10 s each on 16 vCPUs (AMD EPYC).", "r²SCAN+rVV10 relaxation, 4 runs (44 atoms): from 10 s (3×3×3 k-mesh, 7 steps) to 16 s (3×3×3 k-mesh, 12 steps) on 16 vCPUs (AMD EPYC), summing to 49 s.", "r²SCAN+rVV10 single point with band energies, 2 runs (44 atoms, 36 k-points): 6 s (bands at 4 k-points) and 9 s (bands at 51 k-points) on 16 vCPUs (AMD EPYC).", "Together these used 23 vCPU-minutes."]}}